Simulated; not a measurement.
{"step": "CH2CCH(CH2)O* → CH2CH(O)CCH* + H*", "face": "Rh(100)", "about": "Part of a network of reactions for the thermal atomic layer deposition of Rh on itself. The slab was cut from the crystal at rev-vdW-DF2's lattice (a = 3.811 Å), and is 7.6 Å thick, with its lowest 60% of atoms held. In rev-vdW-DF2 its surface energy is 14% above that of the lowest face that was tried, (111). In rev-vdW-DF2's tests of this slab with Cl, CO and an adatom, a finer k-mesh than the energies' moved an energy of adsorption by up to 0.01 eV (0.6%), a wider cell (where the site was the same) by 0.007 eV (0.4%), and more held layers by 0.02 eV (1.1%), where the percentages are of those energies' mean size.", "method": "Plane-wave PAW DFT in our DFT code. rev-vdW-DF2 made the structures and vibrations, from starts that learned potentials proposed, and r²SCAN+rVV10, optB88-vdW and RPBE are single points on those structures. optB88-vdW is close kin to rev-vdW-DF2, so their agreement shows little, and RPBE has no dispersion, so it binds large fragments too weakly. A star marks what is adsorbed. Each fragment is alone in its cell on a clean face, where a film that grows is crowded and rough. Energies are electronic, with no zero-point energy unless they say so. The slab is Rh80, with its lowest 48 atoms held, in a cell of 1.16 nm² by 25 Å, with a dipole correction. Its k-mesh is 2×2 shifted for structures and 3×3 for energies, which are extrapolated from a Gaussian smearing of 0.2 eV. Each energy had a search for lower electronic states. rev-vdW-DF2's also tested for a magnet, and the other methods have spin only where it found one. Wavenumbers are with the slab held still, so by the reduced mass the stretch of a bond to one of its atoms is too low, by up to about half where that atom is much the lighter. Reactants and products are each at their lowest found, and apart, from runs that aren't among those timed here. Atoms count as bonded within 1.22 times the sum of their covalent radii plus 0.1 Å, and hollows of different stacking aren't told apart.", "search": "The learned potential PET-MAD began 18 scans and 40 guesses with the bonds half made, and refined the lowest, which it also tried at 24 other places. Another learned potential climbed from 32 copies of the lowest tops. DFT tried 3 of the lowest paths, and a lower one may exist. Moves between sites and conformers are taken to be faster than the step. One calculator jumped between all these structures, which is the likely cause of any warning on its trajectory's energy.", "known_errors": ["Against 15 barriers of small molecules on Ru, Rh, Ir and NiAl, derived from measurements (three are those of functionals that match molecular beams, one of them RPBE), the mean absolute error was 0.41 eV (46% of the mean size) in rev-vdW-DF2, 0.50 (55%) in r²SCAN+rVV10, 0.35 (39%) in optB88-vdW and 0.16 (18%) in RPBE. On average rev-vdW-DF2 put the 7 from the gas 0.56 eV (77%) too low, the 5 splittings on the surface 0.29 eV (31%) too low and the 3 recombinations 0.28 eV (22%) too high. In rev-vdW-DF2, 29 differences between them of over 0.2 eV (0.87 on average) were 58% off, and 86% had the right sign. So rev-vdW-DF2 missed our pass mark (0.2 eV and 25%, with differences under 50% off and 85% right in sign). RPBE met it. Trends between faces are barely tested. No measured case had a halogen, a precursor or a large ligand, or was on Mo or a silicide.", "A random 162 steps were searched again on PET-MAD alone, about three times as hard and from another seed. In rev-vdW-DF2 its top was over 0.1 eV lower (about 14% of a typical barrier) in 24, and that much higher in 11. Only 10 of the lower ones were converged saddles that lead to the products, and those were at most 0.5 eV lower.", "As a test of the program alone, VASP made r²SCAN+rVV10 single points on the same structures for 1099 steps of smaller fragments without spin. Its barriers differed from our DFT code's by a mean 0.004 eV (0.6% of their mean size), and by at most 0.03."], "outcome": "The top is a saddle that was converged on DFT's forces, with a negative curvature along its mode. DFT relaxations from its two sides gave the structures before and after it. Those could stop at 0.05 eV/Å, so either may be a shelf and no true minimum.", "top_above_the_reactants_eV": {"rev-vdW-DF2": 0.28, "r²SCAN+rVV10": 0.28, "optB88-vdW": 0.34, "RPBE": 0.34, "range": "0.06 eV, 19% of their mean size (0.06 eV without RPBE)"}, "reaction_energy_eV": {"rev-vdW-DF2": -0.37, "r²SCAN+rVV10": -0.42, "optB88-vdW": -0.32, "RPBE": -0.3, "range": "0.12 eV, 34% of their mean size (0.10 eV without RPBE)", "signs": "agree"}, "rates": {"about": "By transition-state theory, at kT/h over the highest in free energy of the top and the two sides, with no tunnelling, diffusion or count of equivalent paths. Where two fragments meet, a constant is per site, and is to be multiplied by both coverages. The adsorbate's atoms vibrate harmonically on a rigid slab, with imaginary modes and those under 50 cm⁻¹ raised to that, which understates the entropy of what is loosely bound.", "°C": [200, 300, 400], "forward": {"rev-vdW-DF2_zero_point_change_to_the_top_eV": -0.13, "rev-vdW-DF2_prefactor_over_the_top_at_300_°C_per_s": "7.5e+12", "log10_rate_constant_per_s": {"rev-vdW-DF2": [11.3, 11.6, 11.8], "r²SCAN+rVV10": [11.2, 11.5, 11.8], "optB88-vdW": [10.6, 11.1, 11.4], "RPBE": [10.6, 11.1, 11.4], "range": [0.7, 0.5, 0.4], "range_without_RPBE": [0.7, 0.5, 0.4]}}, "backward": {"rev-vdW-DF2_zero_point_change_to_the_top_eV": 0.01, "rev-vdW-DF2_prefactor_over_the_top_at_300_°C_per_s": "5.9e+12", "log10_rate_constant_per_s": {"rev-vdW-DF2": [5.8, 7.0, 7.9], "r²SCAN+rVV10": [5.2, 6.6, 7.5], "optB88-vdW": [5.6, 6.9, 7.8], "RPBE": [5.9, 7.1, 8.0], "range": [0.7, 0.5, 0.5], "range_without_RPBE": [0.6, 0.4, 0.4]}}}, "in_rev-vdW-DF2": {"apart": {"CH2CCH(CH2)O*": "C to 2 Rh (×2); H to 1 Rh; C to 1 Rh; O to 2 Rh", "CH2CH(O)CCH*": "C to 2 Rh (×2); C to 1 Rh; O to 2 Rh", "H*": "H to 2 Rh"}, "along_the_path": {"before": {"eV_against_the_top_on_the_structures_mesh": -0.17, "parting_C1–H3_Å": 1.16, "bonded": "C to 2 Rh (×2); H to 1 Rh; C to 1 Rh; O to 2 Rh"}, "top": {"eV_against_the_top_on_the_structures_mesh": 0.0, "parting_C1–H3_Å": 1.54, "bonded": "C to 2 Rh (×2); H to 1 Rh; C to 1 Rh; O to 2 Rh"}, "after": {"eV_against_the_top_on_the_structures_mesh": -0.65, "parting_C1–H3_Å": 2.95, "bonded": "C to 2 Rh (×2); H to 2 Rh; C to 1 Rh; O to 2 Rh"}}, "at_the_top": {"bonds_to_the_slab_Å": {"C1–Rh(s)": [2.14, 2.18], "H3–Rh(s)": [1.62], "C4–Rh(s)": [1.97, 2.06], "C7–Rh(s)": [2.12], "O10–Rh(s)": [2.08, 2.09]}, "own_bonds_Å": {"C1–C4": 1.44, "C4–C5": 1.53, "C5–C7": 1.52, "C5–O10": 1.46}, "bader_charge_e": -0.82, "bader_charges_e": {"C1": -0.2, "C4": -0.22, "C5": 0.46, "C7": -0.14, "O10": -0.88}, "work_function_eV": {"clean": 5.37, "with_it": 4.85}, "d_band_centre_of_the_bonded_atoms_when_clean_eV": -1.69, "largest_move_of_a_slab_atom_Å": 0.15, "wavenumbers_cm-1": "780i 142 218 282 290 354 396 420 424 495 534 563 610 652 800 821 894 970 1036 1058 1091 1174 1205 1228 1370 1860 2853 2921 2939 2987", "structure_Å": "C1 0.00 0.00 1.57; H2 0.38 0.33 2.56; H3 0.75 -1.33 1.76; C4 -1.42 -0.15 1.39; C5 -2.69 0.09 2.22; H6 -2.48 0.30 3.29; C7 -3.74 -1.01 2.06; H8 -3.38 -1.96 2.48; H9 -4.67 -0.70 2.59; O10 -3.19 1.34 1.64; Rh(s) 0.86 1.29 0.09; Rh(s) 0.87 -1.40 0.15; Rh(s) -1.79 1.41 0.10; Rh(s) -1.80 -1.47 -0.03; Rh(s) -4.47 -1.38 0.10; Rh(s) -4.59 1.32 0.09"}}, "run_times": ["a search for a fragment's poses with the learned potential PET-MAD (90 atoms): 816 s on 16 vCPUs (Intel Xeon).", "a search for a step's saddles with the learned potential PET-MAD (90 atoms): 550 s on 16 vCPUs (Intel Xeon).", "rev-vdW-DF2 search for a saddle and its ends in our DFT code, with the learned potential PET-MAD choosing the steps (90 atoms): 987 s on 16 vCPUs (Intel Xeon).", "rev-vdW-DF2 relaxation of a slab in our DFT code (80 atoms): 67 s on 16 vCPUs (Intel Xeon).", "rev-vdW-DF2 single point on a slab in our DFT code, with a search for lower electronic states, 3 runs (80 to 90 atoms): 36 to 897 s each on 16 vCPUs (AMD EPYC, Intel Xeon).", "r²SCAN+rVV10 single point on a slab in our DFT code, with a search for lower electronic states, 2 runs (80 to 90 atoms): 157 to 193 s each on 16 vCPUs (AMD EPYC, Intel Xeon).", "optB88-vdW single point on a slab in our DFT code, with a search for lower electronic states, 2 runs (80 to 90 atoms): 129 to 168 s each on 16 vCPUs (Intel Xeon).", "RPBE single point on a slab in our DFT code, with a search for lower electronic states, 2 runs (80 to 90 atoms): 51 to 153 s each on 16 vCPUs (AMD EPYC, Intel Xeon).", "searches for saddles and their ends with a learned potential, and not DFT (90 atoms): 25 s on one shared H100.", "rev-vdW-DF2 force constants of an adsorbate by finite differences in our DFT code, 2 runs (90 atoms): 720 to 756 s each on 16 vCPUs (AMD EPYC, Intel Xeon)."]}